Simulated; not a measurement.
{"formula": "Ba2Cu(AsO4)2", "space_group": "C2/m", "property": "lattice thermal conductivity", "of": {"temperature_K": 300}, "method": {"name": "the phonons' Boltzmann equation with three-phonon, four-phonon and isotope scattering but none by spins, and wave-like tunnelling between branches, on forces from r²SCAN", "program": "The DFT code, phono3py 4.13 and FourPhonon 1.3, with our own scripts for the force constants", "known_error": "In our test of r²SCAN near 300 K on 44 crystals that are bonded in three dimensions, it lay typically 13% above single crystals' measured values and 50% above polycrystals', and one in ten was off by a factor of 2. None of those was a metal or a magnet, or held hydrogen."}, "notes": ["The crystal is taken as perfectly ordered, and any mixing of its elements on one kind of site, as in a solid solution, would usually lower the conductivity, and greatly if their masses differ widely.", "The conductivity is a mean over directions, for the perfect lattice as it is at 0 K, whether or not that survives to this temperature.", "The force constants were fitted to the forces in 54 randomly displaced supercells, with Born charges found by perturbation theory with PBEsol+U, on the crystal as relaxed in that, with a U of 7 eV on Cu.", "The strongest bonds set the cubic forces' share, which says little of a loosely held atom.", "The carriers' medians are weighted by the heat that each mode carries, and that of the free path needn't be the product of the other two. These medians follow whichever modes still carry the heat, so more scattering can raise them.", "Branches are counted from the lowest at each wavevector.", "The phonons' mesh has 630 wavevectors, and a listed mode's share of the heat is that of all its equivalent wavevectors together. The modes nearest Γ also stand for the longer waves that the mesh misses, so their shares, and those of the lowest frequencies, depend on the mesh. The four-phonon rates are sampled at random, so the lifetime and share of a mode that is scattered mostly that way can be far off.", "Tunnelling between branches is in the conductivity, and is left out of the shares of the heat and of the medians.", "An element's sites are numbered in the order in which the structure lists them.", "The heat capacity and the diffusivity too are the vibrations' alone.", "Wavevectors q are in the reciprocal axes of the conventional cell.", "The remaining notes are on the crystal's structure and ground state.", "r²SCAN can choose the wrong magnetic order, or give one to a crystal that really has none."], "caution": "The crystal's structure or ground state is in some doubt; see the notes after the results.", "structure": {"cell": {"a": 12.417, "b": 5.323, "c": 7.095, "beta": 106.93}, "sites": [["Ba", "4i", 0.3266, 0, 0.283], ["Cu", "2a", 0, 0, 0], ["As", "4i", 0.3667, 0, 0.7978], ["O", "4i", 0.2337, 0, 0.6473], ["O", "4i", 0.4567, 0, 0.6641], ["O", "8j", 0.1212, 0.2443, 0.0507]], "relaxed_in": "r²SCAN", "starting_structure": "a calculated one, made by putting other elements into a structure from the Materials Project or the Crystallography Open Database and relaxing it with the learned potential PET-OMat"}, "values": {"conductivity_W_per_m_K": 2.3, "conductivity_by_axis_W_per_m_K": {"a": 2.2, "b": 2.7, "c": 2.1}, "principal_conductivities_W_per_m_K": [2.1, 2.3, 2.7], "isotopically_pure_conductivity_W_per_m_K": 2.4, "conductivity_in_100_nm_grains_W_per_m_K": 1.9, "conductivity_by_axis_within_one_100_nm_grain_W_per_m_K": {"a": 1.6, "b": 2.3, "c": 1.7}, "frequency_below_which_heat_is_carried_in_100_nm_grains_cm-1": {"50%": 56, "90%": 359}, "percent_of_heat_by_the_lowest_three_branches_in_100_nm_grains": 62, "lattice_thermal_diffusivity_mm2_per_s": 1.3, "isochoric_heat_capacity_MJ_per_m3_K": 1.84, "heat_carriers": {"median_free_path_nm": 15, "median_speed_km_per_s": 2.2, "median_lifetime_ps": 6.1, "percent_of_heat_capacity_that_carries_half_the_heat": 1.6}, "frequency_below_which_heat_is_carried_cm-1": {"50%": 47, "90%": 266}, "percent_of_heat_by_frequency_cm-1": {"0 to 50": 53, "50 to 100": 25, "100 to 150": 6, "150 to 200": 3, "200 to 250": 3, "250 to 300": 2, "300 to 350": 1, "350 to 400": 3, "400 to 450": 3, "over 450": 3}, "percent_of_heat_by_branch": {"1": 24, "2": 26, "3": 19, "4": 4, "5": 3, "6": 1, "7 to 39": 23}, "modes_that_carry_the_most_heat": [{"branch": 2, "at": "q = (1/5, 0, 0)", "equivalent_wavevectors": 2, "frequency_cm-1": 12, "speed_km_per_s": 2.2, "lifetime_ps": 150, "percent_of_heat": 3.0}, {"branch": 3, "at": "q = (1/5, 0, 0)", "equivalent_wavevectors": 2, "frequency_cm-1": 26, "speed_km_per_s": 4.6, "lifetime_ps": 30, "percent_of_heat": 2.6}, {"branch": 3, "at": "q = (0, 1/9, 0)", "equivalent_wavevectors": 2, "frequency_cm-1": 38, "speed_km_per_s": 4.9, "lifetime_ps": 15, "percent_of_heat": 2.0}, {"branch": 1, "at": "q = (1/5, 1/9, 0)", "equivalent_wavevectors": 4, "frequency_cm-1": 15, "speed_km_per_s": 1.9, "lifetime_ps": 53, "percent_of_heat": 1.8}, {"branch": 2, "at": "q = (0, 0, 1/7)", "equivalent_wavevectors": 2, "frequency_cm-1": 15, "speed_km_per_s": 2.2, "lifetime_ps": 66, "percent_of_heat": 1.7}, {"branch": 3, "at": "q = (0, 1/9, 1/7)", "equivalent_wavevectors": 4, "frequency_cm-1": 41, "speed_km_per_s": 4.2, "lifetime_ps": 10, "percent_of_heat": 1.6}, {"branch": 3, "at": "q = (1/5, 1/9, −1/7)", "equivalent_wavevectors": 4, "frequency_cm-1": 43, "speed_km_per_s": 4.2, "lifetime_ps": 9.2, "percent_of_heat": 1.4}, {"branch": 2, "at": "q = (1/5, 1/9, 0)", "equivalent_wavevectors": 4, "frequency_cm-1": 24, "speed_km_per_s": 2.8, "lifetime_ps": 19, "percent_of_heat": 1.3}], "heat_capacity_weighted_anharmonic_linewidth_percent_of_frequency": 3.0, "cubic_forces_at_classical_thermal_displacements_percent_of_harmonic": 17, "four_phonon_percent_of_heat_carrying_phonons_scattering": 16, "tunnelling_percent_of_conductivity": 9}, "ground_state": {"method": "r²SCAN", "program": "dft", "energy_above_hull_meV_per_atom": 5, "magnetic_order": "antiferromagnetic"}, "notes_on_the_results": {"notes": ["The direction of the lowest principal value lies 23° from c.", "The forces are those of the antiferromagnetic state that was calculated, at 0 K. Its spins then have less symmetry than the crystal, so the fit averages the force constants over their domains, and misses the harmonic forces by 0.6%. Heat that the spins carry is left out, and so is their scattering of phonons. That scattering would lower the lattice's part, above all where the spins are disordered. In our test at 300 K, MnF₂, MnO and MnTe, and NiO and Fe₂O₃ with a U, came out at 0.7 to 1.4 times their measured conductivities, but Cr₂O₃ at 3.4 times.", "The conductivity would be 20% higher without four-phonon scattering, and 1% lower in the relaxation-time approximation.", "Our own correction for the longest sound waves, which phono3py's mesh samples poorly, gives 10% of the conductivity.", "The grains' walls are taken to scatter every phonon. The conductivity in grains includes 0.22 W/(m K) of tunnelling, which was calculated again with the walls' scattering added to the modes' widths. The values by axis within one grain include tunnelling.", "Tunnelling isn't calculated again for the mean values without four-phonon scattering and with one isotope of each element, but is held at 0.22 W/(m K).", "By the fitted force constants, the lowest optical mode at Γ is 63 cm⁻¹, moving the atoms mostly along b, with 51% of its kinetic energy on Ba, 28% on O (19% on O2) and 21% on As; and the lowest mode of the waves that double the cell, at q = (0, 0, 1/2), is 35 cm⁻¹, moving the atoms mostly along b, with 42% of its kinetic energy on Ba, 25% on As, 20% on O (14% on O3) and 13% on Cu. Under 40 cm⁻¹ the fit can be off by tens of cm⁻¹, and can hide a weak instability. A mode can be low because its atoms are heavy, so these shares needn't show which atom is held most loosely.", "A separate calculation of its harmonic spectrum, by frozen waves, found no imaginary mode at its own wavevectors.", "The remaining notes are on the crystal's structure and ground state.", "Without a U, the gap in r²SCAN of a compound with moments on an open d shell can be several times too narrow."]}, "run_times": {"this_property": ["Drawing of randomly displaced supercells: 2 s on 4 vCPUs (AMD EPYC).", "r²SCAN single point, 58 runs (spin-polarised): from 16 s (78 atoms, 4 k-points) to 2.4 min (130 atoms, 12 k-points) on 16 vCPUs (AMD EPYC), summing to 47 min.", "PBEsol+U single point, 3 runs (26 atoms, spin-polarised): from 7 s (24 k-points) to 29 s (112 k-points) on 16 vCPUs (AMD EPYC), summing to 45 s.", "PBEsol+U search for the lowest filling of the orbitals (26 atoms, 8 k-points, spin-polarised, light settings): 23 s on 4 vCPUs (AMD EPYC).", "PBEsol+U relaxation (26 atoms, 24 k-points, spin-polarised, 5 steps): 20 s on 16 vCPUs (AMD EPYC).", "PBEsol+U single point with band energies, 3 runs (26 atoms, 112 k-points, spin-polarised): from 24 s (bands at 15 k-points) to 50 s (bands at 107 k-points) on 16 vCPUs (AMD EPYC), summing to 1.9 min.", "PBEsol+U DFPT permittivity and Born charges with their ground state (26 atoms, 36 k-points, further k-points of its own for the field's response, spin-polarised): 1.7 min on 16 vCPUs (AMD EPYC).", "phono3py and FourPhonon, phonon Boltzmann transport with three-phonon scattering and randomly sampled four-phonon processes, after a fit of force constants to given forces (13 atoms, 630 three-phonon q-points): 7.9 min on 16 vCPUs (AMD EPYC).", "Together these used 16 vCPU-hours."]}}